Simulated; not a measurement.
{"formula": "Mn(CO3)(O2)", "space_group": "P1", "property": "lattice thermal conductivity", "of": {"temperature_K": 600}, "method": {"name": "the phonons' Boltzmann equation with three-phonon, four-phonon and isotope scattering but none by spins, and wave-like tunnelling between branches, on forces from r²SCAN+U+rVV10", "program": "The DFT code, phono3py 4.13 and FourPhonon 1.3, with our own scripts for the force constants", "known_error": "In our tests near 300 K, some in PBEsol, crystals that were too anharmonic for this method or had imaginary modes came out at 0.3 to 4 times the measured value."}, "notes": ["The crystal is taken as perfectly ordered, and any mixing of its elements on one kind of site, as in a solid solution, would usually lower the conductivity, and greatly if their masses differ widely.", "The forces are those of the antiferromagnetic state that was calculated, at 0 K. Heat that the spins carry is left out, and so is their scattering of phonons. That scattering would lower the lattice's part, above all where the spins are disordered. In our test at 300 K, MnF₂, MnO and MnTe, and NiO and Fe₂O₃ with a U, came out at 0.7 to 1.4 times their measured conductivities, but Cr₂O₃ at 3.4 times.", "An element's sites are numbered in the order in which the structure lists them.", "Wavevectors q are in the reciprocal axes of the conventional cell.", "The remaining notes are on the crystal's structure and ground state.", "In our tests on oxides, the gap in r²SCAN with a U missed measured ones by 0.5 eV on average, and was about as often too wide as too narrow.", "r²SCAN+U+rVV10 can choose the wrong magnetic order, or give one to a crystal that really has none."], "caution": "Some of these results are doubtful; see the notes after them.", "values": {}, "structure": {"cell": {"a": 3.316, "b": 4.639, "c": 5.701, "alpha": 80.35, "beta": 98.63, "gamma": 92.58}, "sites": [["Mn", "1a", 0, 0, 0], ["C", "1a", 0.5706, 0.5598, 0.9187], ["O", "1a", 0.1245, 0.0534, 0.3667], ["O", "1a", 0.0059, 0.2591, 0.4449], ["O", "1a", 0.4728, 0.684, 0.0899], ["O", "1a", 0.4967, 0.2811, 0.9223], ["O", "1a", 0.7648, 0.7059, 0.7629]], "relaxed_in": "r²SCAN+U+rVV10 (U = 1.7 eV on Mn)", "starting_structure": "a calculated one from the Alexandria database"}, "ground_state": {"method": "r²SCAN+U+rVV10", "program": "dft", "energy_above_hull_meV_per_atom": 196, "magnetic_order": "antiferromagnetic"}, "notes_on_the_results": {"notes": ["The conductivity isn't settled, since at 600 K the calculated widths of its phonons are on average 65.9% of their frequencies, counting none as over 100%, and we trust this perturbation theory only up to 8%. Without four-phonon scattering, whose calculated rates are unsure once they are so high, the mean width would be 11.5%. The fitted force constants give no imaginary phonon.", "Much of the heat would pass by tunnelling between modes, which this method overestimates in a crystal of weakly bound layers, chains or molecules. The solution itself came to 1.66 W/(m K), as a mean over directions. That and the figures below may be far off, and count as no values. In our tests, crystals that were too anharmonic mostly came out at 0.4 to 0.9 times their measured conductivities, but CuI at 4 times. The force constants were fitted to the forces in 142 randomly displaced supercells, with Born charges found by perturbation theory with PBEsol+U, on the crystal as relaxed in that, with a U of 3.9 eV on Mn.", "By direction, the solution came to 1.07 W/(m K) along a, 2.70 along b and 1.83 along c, and its principal values are 0.32, 1.24 and 3.42. The lowest lies 34° from the normal to b and c. The lowest isn't settled, since much of it is tunnelling between modes, which this method overestimates across weakly bound layers or chains.", "The heat capacity is 2.88 MJ/(m³ K). In displacements as large as classical thermal motion's, the cubic forces are 23% of the harmonic ones. The strongest bonds set that figure, which says little of a loosely held atom. Over all the modes, most of which carry little heat, the phonons' widths are on average 65.9% of their frequencies, and would be 11.5% without four-phonon scattering. Four-phonon collisions make 57% of the scattering of those that carry the heat.", "Half of the heat is carried by phonons below 48 cm⁻¹, and nine tenths below 841, in a spectrum that reaches 1559 and whose widest gap runs from 1075 to 1323. Half is carried by free paths of over 0.62 nm, in modes that hold 0.52% of the heat capacity. Half is carried by phonons that are faster than 2.8 km/s, and half by those that live longer than 0.22 ps. These medians follow whichever modes still carry the heat, so more scattering can raise them.", "By frequency, in steps of 200 cm⁻¹ from zero, the shares of the heat are 61, 27, 0, 1, 1, 0 and 8%, with 2% above 1400. By branch, counted from the lowest at each wavevector, the first 6 carry 32, 15, 12, 0, 0 and 0%, and the other 15 together 41%.", "These are the 8 modes with the largest shares of the heat on this mesh of 1,683 wavevectors, each with its number of equivalent wavevectors, its frequency, speed and lifetime, and their joint share: branch 1 at q = (1/17, 0, 0), ×2, 3 cm⁻¹, 7.2 km/s, 3.6 ps, 19.9%; branch 3 at q = (0, 1/11, 0), ×2, 40 cm⁻¹, 5.5 km/s, 0.69 ps, 2.5%; branch 2 at q = (1/17, 1/11, 0), ×2, 31 cm⁻¹, 3.0 km/s, 1.5 ps, 1.4%; branch 3 at q = (0, 0, 1/9), ×2, 19 cm⁻¹, 2.8 km/s, 1.3 ps, 1.3%; branch 3 at q = (1/17, 0, 0), ×2, 32 cm⁻¹, 4.5 km/s, 0.55 ps, 1.2%; branch 3 at q = (0, 1/11, 1/9), ×2, 40 cm⁻¹, 5.3 km/s, 0.37 ps, 1.2%; branch 2 at q = (0, 0, 1/9), ×2, 13 cm⁻¹, 2.1 km/s, 2.2 ps, 1.1%; branch 1 at q = (0, 0, 1/9), ×2, 8 cm⁻¹, 1.7 km/s, 2.6 ps, 0.9%. The modes nearest Γ also stand for the longer waves that the mesh misses, so their shares, and those of the lowest frequencies, depend on the mesh. The four-phonon rates are sampled at random, so the lifetime and share of a mode that is scattered mostly that way can be far off.", "It would be 30% higher without four-phonon scattering, the same with one isotope of each element, and the same by relaxation times. Tunnelling between modes gives 94% of it, or 1.6 W/(m K), which is left out of the shares of the heat above. In grains of 100 nm, whose walls scatter every phonon, it is 1.65 W/(m K), or 99% as much. That includes 1.6 W/(m K) of tunnelling, which was calculated again with the walls' scattering added to the modes' widths. Of the heat in those grains, tunnelling aside, half is carried below 51 cm⁻¹ and nine tenths below 1336, and the lowest three branches carry 56%. Tunnelling isn't calculated again for the mean values without four-phonon scattering and with one isotope of each element, but is held at 1.6 W/(m K).", "By the fitted force constants, the lowest optical mode at Γ is 87 cm⁻¹, with 85% of its kinetic energy on O (68% on O2 and 12% on O1) and 13% on Mn; and the lowest mode of the waves that double the cell, at q = (0, 0, 1/2), is 25 cm⁻¹, with 52% of its kinetic energy on O (12% on O4 and 11% on O3) and 40% on Mn. Under 40 cm⁻¹ the fit can be off by tens of cm⁻¹, and can hide a weak instability. A mode can be low because its atoms are heavy, so these shares needn't show which atom is held most loosely.", "At 600 K its phonons are strongly damped. Heat then also shifts their frequencies, which is left out, and can change the value by a third or more. The widths and the four-phonon share may be too high, and the conductivity too low, since the crystal has stiff bonds, with phonons up to 1559 cm⁻¹, and where such bonds swing, as in a molecular ion, this method can overstate four-phonon scattering.", "Its harmonic spectrum, by frozen waves, leaves it unsettled whether any mode is imaginary.", "The remaining notes are on the crystal's structure and ground state.", "The crystal's relaxation moved far from the starting structure.", "The crystal holds O₂ or O₃ units that are hardly reduced. They gain from oxygen's fitted energy without having reacted, so it looks more stable than it is."]}, "run_times": {"this_property": ["Drawing of randomly displaced supercells: 2 s on 4 vCPUs (AMD EPYC).", "r²SCAN+U+rVV10 single point, 146 runs (spin-polarised): from 9 s (42 atoms, 10 k-points) to 82 s (70 atoms, 10 k-points) on 16 vCPUs, summing to 50 min.", "PBEsol+U single point (14 atoms, 63 k-points, spin-polarised): 26 s on 4 vCPUs (Intel Xeon).", "PBEsol+U relaxation, 3 runs (14 atoms, spin-polarised): from 8 s (60 k-points, 2 steps) to 25 s (63 k-points, 14 steps) on 16 vCPUs (AMD EPYC), summing to 52 s.", "PBEsol+U single point with band energies, 2 runs (14 atoms, 200 k-points, spin-polarised): 17 s (bands at 36 k-points) and 19 s (bands at 149 k-points) on 16 vCPUs (AMD EPYC).", "PBEsol+U DFPT permittivity and Born charges with their ground state (14 atoms, 120 k-points, further k-points of its own for the field's response, spin-polarised): 69 s on 16 vCPUs (Intel Xeon).", "phono3py and FourPhonon, phonon Boltzmann transport with three-phonon scattering and randomly sampled four-phonon processes, after a fit of force constants to given forces (7 atoms, 1,683 three-phonon q-points): 10 min on 16 vCPUs (AMD EPYC).", "Together these used 17 vCPU-hours."]}}